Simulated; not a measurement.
{"material": "Pnma TiSi(110) on Pm-3m YPd₃(110)", "family": "joints between two conductors", "design": {"substrate": "YPd3", "film": "TiSi", "fit": 1}, "method": "One abrupt interface between two stoichiometric slabs in vacuum, at 0 K, with the film strained to the substrate. Indices are on the axes of each space group's standard setting. Each crystal was relaxed beforehand in r²SCAN+rVV10 in VASP. The learned potential PET-MAD ranked its faces and endings, and with D3 chose the arrangement, and but for magnetic metals and some other magnets set the film's thinning and inner displacements and each slab's far face, which DFT holds as they are. r²SCAN+rVV10 in our DFT code (PAW, 480 eV, dipole correction) relaxed up to 6 Å on each side of the interface, and the same atoms of each slab alone, for up to three pairs of endings. The values are those of the pair with the highest work of separation less the cost of its two cuts, which is the potential's less what the bare slabs gain in DFT.", "check_against_measurements": {"summary": "The works were compared with published values for 30 pairs. The 6 pairs of solid elements, whose values rest on estimated surface energies, were 0.27 J/m² off (root mean square), but the 24 of a metal on a carbide, nitride or boride, mostly measured as liquid drops and then raised by 28% (the median by which the solid metals' calculated surface energies exceed their liquids' measured surface tensions), were 1.3 J/m² too high on average, and their differences hardly beat predicting none (1.15 against 1.26 J/m²). The work functions of 41 faces, nearly all of elements, were 0.31 eV off, and 0.11 eV too low on average. Works between other compounds, and the distance, are unchecked. About a fifth of the library was added after this comparison: most of its magnets, ordered alloys and semimetals, every crystal of over 24 atoms, and those with Pr, Nd or a noble gas.", "properties": {"work of separation": {"bar": "missed, with an error in a change of 1.18 J/m², against a bar of 0.45 and 1.44 for predicting no change", "least_change_taken_as_resolved": "1.45 J/m²"}, "contact potential": {"bar": "missed, with an error in a change of 0.41 eV, against a bar of 0.30 and 0.82 for predicting no change", "least_change_taken_as_resolved": "0.45 eV"}}}, "warnings": ["Nothing tests how far the two crystals would react in time, or whether this interface could be grown. Other faces, endings or oxygen contents can give very different values."], "caution": "Some of these results are doubtful; see the notes after them.", "substrate": {"formula": "YPd3", "space_group": "Pm-3m", "lattice_lengths_A": [4.083, 4.083, 4.083], "face": "(110)", "cells_in_the_ending": 1, "outer_planes_before_relaxing": "Pd₂, YPd at 1.4 Å, Pd₂ at 2.9 Å", "on_the_relaxed_bare_face": "each element's outermost atom lies at a depth of 0.0 Å for Pd and 1.2 Å for Y", "bare_work_function_eV": 4.48}, "film": {"formula": "TiSi", "space_group": "Pnma", "lattice_lengths_A": [6.5, 3.627, 4.988], "face": "(110)", "cells_in_the_ending": 1, "outer_planes_before_relaxing": "Si, Ti at 0.4 Å, Ti at 0.9 Å, Si₂ at 1.4 Å (the cut goes through a plane of Si₂, and leaves it partly filled, with Si)", "on_the_relaxed_bare_face": "each element's outermost atom lies at a depth of 0.0 Å for Si and 0.6 Å for Ti", "note": "The lattice lengths are the unstrained crystal's, and the bare levels the strained film's.", "bare_work_function_eV": 4.33}, "fit": "2 cells of TiSi(110) on 3 of YPd₃(110), with [1-10] along [1-11], in 70.7 Å² and 112 atoms; the film is strained by +0.2% and −5.0% in the plane and +1.2% along its normal", "values": {"work_of_separation_J_per_m2": 3.73, "shortest_distance_across_A": 2.25, "contact_potential_eV": -0.15}, "standard_errors": {}, "definitions": {"work_of_separation_J_per_m2": "The energy to part the interface into two relaxed slabs, with the film still strained.", "shortest_distance_across_A": "The shortest distance between an atom of the substrate and one of the film.", "contact_potential_eV": "The film's work function less the substrate's, on the bare faces that join."}, "search": ["the learned potential PET-MAD, with D3's dispersion, relaxed 128 placings of 6 pairs of endings, and has a work of separation of 3.94 J/m² for this one", "YPd₃ ends, before relaxing and in one cell of its face, in Pd₂, YPd at 1.4 Å, Pd₂ at 2.9 Å", "TiSi ends, before relaxing and in one cell of its face, in Si, Ti at 0.4 Å, Ti at 0.9 Å, Si₂ at 1.4 Å (the cut goes through a plane of Si₂, and leaves it partly filled, with Si)"], "other_endings": ["in the same DFT with TiSi ending in Ti, Si₂ at 0.6 Å, Ti at 1.1 Å, Ti at 1.6 Å, which ranks 0.29 J/m² behind: contact potential −0.42 eV and work of separation 3.35 J/m², with a bare work function of 4.07 eV for TiSi and Si–Pd nearest across (its joined cell's furthest atom, of Si, moved 0.61 Å)", "in the same DFT with YPd₃ ending in Pd, YPd at 1.4 Å, Pd₂ at 2.9 Å (the cut goes through a plane of Pd₂, and leaves it partly filled, with Pd) and TiSi ending in Ti, Si₂ at 0.6 Å, Ti at 1.1 Å, Ti at 1.6 Å, which ranks 0.46 J/m² behind: contact potential +0.05 eV and work of separation 3.26 J/m², with a bare work function of 4.02 eV for YPd₃, a bare work function of 4.07 eV for TiSi and Si–Pd nearest across (its joined cell's furthest atom, of Pd, moved 2.80 Å; less sure, for a rearranged joined cell and a rearranged bare slab)"], "bonding": "shortest distance across 2.25 Å (Si–Pd, the film's atom first); contacts within 1.17 times their covalent radii and 0.7 Å of both atoms' shortest: Si–Pd 19.8 per nm² at 2.25–2.59 Å, Ti–Pd 17.0 per nm² at 2.68–2.96 Å, Ti–Y 1.4 per nm² at 3.20 Å", "structure": {"cell_A": [[4.083, 5.774, 0.0], [-8.166, 5.774, 0.0], [0.0, 0.0, 38.4]], "symbols": "Y Pd Pd Pd Y Pd Pd Pd Y Pd Pd Pd Y Pd Pd Pd Y Pd Pd Pd Y Pd Pd Pd Y Pd Pd Pd Y Pd Pd Pd Y Pd Pd Pd Y Pd Pd Pd Y Pd Pd Pd Y Pd Pd Pd Si Ti Ti Si Si Ti Ti Si Si Ti Ti Si Si Ti Ti Si Si Ti Ti Si Si Ti Ti Si Si Ti Ti Si Si Ti Ti Si Si Ti Ti Si Si Ti Ti Si Si Ti Ti Si Si Ti Ti Si Si Ti Ti Si Si Ti Ti Si Si Ti Ti Si Si Ti Ti Si", "substrate_atoms": 48, "positions_from_the_learned_potential_A": [[-4.08, 5.78, 7.46], [-4.08, 8.66, 7.51], [-2.04, 7.2, 8.77], [-6.12, 4.35, 8.77], [-4.08, 8.66, 10.29], [-4.08, 5.78, 10.23], [-6.12, 4.33, 11.71], [-2.04, 7.22, 11.71], [-4.08, 5.78, 13.15], [-4.07, 8.66, 13.16], [-2.03, 7.23, 14.63], [-6.08, 4.36, 14.62], [-4.02, 8.66, 15.97], [-4.0, 5.79, 16.18], [-1.96, 10.02, 17.49], [-1.99, 7.15, 17.68], [0.0, 0.01, 7.46], [0.0, 2.89, 7.51], [-6.12, 7.2, 8.77], [2.04, 4.35, 8.77], [-0.0, 2.89, 10.29], [0.0, 0.0, 10.23], [2.04, 4.33, 11.71], [-6.12, 7.22, 11.71], [-4.08, 11.53, 13.15], [-0.01, 2.89, 13.14], [-6.15, 7.26, 14.57], [2.04, 4.33, 14.64], [-0.08, 2.94, 15.94], [4.02, 5.7, 16.15], [2.13, 4.17, 17.66], [-4.72, 7.49, 18.4], [0.0, 5.78, 7.46], [-4.08, 2.89, 7.51], [2.04, 7.2, 8.77], [-2.04, 4.35, 8.77], [-4.08, 2.89, 10.29], [0.0, 5.78, 10.23], [-2.04, 4.33, 11.71], [2.04, 7.22, 11.71], [0.0, 5.78, 13.11], [-4.09, 2.9, 13.17], [2.06, 7.2, 14.56], [-2.07, 4.37, 14.58], [-3.99, 2.88, 16.04], [-0.01, 5.83, 15.91], [-0.45, 4.88, 18.29], [1.98, 6.84, 17.46], [-2.17, 7.2, 30.94], [-0.39, 5.38, 30.36], [-1.95, 9.66, 29.85], [-0.19, 7.77, 29.8], [-4.55, 5.84, 29.46], [-2.94, 3.87, 28.84], [-2.42, 6.77, 28.37], [-0.82, 4.8, 27.97], [-1.08, 8.74, 27.7], [0.61, 6.72, 27.32], [-4.96, 5.3, 26.84], [-3.25, 3.26, 26.39], [-3.54, 7.2, 26.11], [-1.95, 5.24, 25.69], [-1.43, 8.2, 25.23], [0.16, 6.24, 24.81], [-4.2, 4.39, 24.53], [-2.49, 2.36, 24.11], [-3.97, 6.71, 23.63], [-2.26, 4.67, 23.21], [-2.55, 8.61, 22.94], [-0.95, 6.65, 22.52], [-4.52, 3.81, 22.06], [1.17, 7.64, 21.63], [-3.21, 5.79, 21.34], [-1.5, 3.76, 20.92], [-2.97, 8.13, 20.46], [-1.35, 6.16, 20.02], [-5.63, 4.33, 19.78], [0.0, 8.1, 19.41], [-3.49, 5.25, 18.83], [-1.98, 3.22, 18.32], [1.92, 4.32, 30.94], [-4.47, 8.26, 30.36], [2.13, 6.77, 29.85], [-4.27, 10.66, 29.8], [-0.47, 2.96, 29.46], [-7.02, 6.76, 28.84], [1.67, 3.89, 28.37], [-4.9, 7.69, 27.97], [3.01, 5.85, 27.7], [-3.48, 9.61, 27.32], [-0.88, 2.41, 26.84], [-7.33, 6.15, 26.39], [0.55, 4.31, 26.11], [-6.03, 8.13, 25.69], [2.65, 5.31, 25.23], [-3.92, 9.13, 24.81], [-0.12, 1.51, 24.53], [-6.57, 5.24, 24.11], [0.11, 3.83, 23.63], [-6.34, 7.57, 23.24], [1.54, 5.72, 22.94], [-5.03, 9.54, 22.52], [-0.42, 0.94, 22.04], [-2.94, 10.53, 21.6], [0.9, 2.92, 21.36], [-5.59, 6.68, 21.0], [1.08, 5.23, 20.48], [-5.37, 9.09, 19.98], [-1.57, 1.34, 19.75], [-3.96, 11.03, 19.23], [0.6, 2.28, 18.95], [-6.23, 6.55, 16.91]], "relaxed_positions_A": [[-4.08, 5.78, 7.46], [-4.08, 8.66, 7.51], [-2.04, 7.2, 8.77], [-6.12, 4.35, 8.77], [-4.08, 8.66, 10.29], [-4.08, 5.78, 10.23], [-6.12, 4.33, 11.71], [-2.04, 7.22, 11.71], [-4.05, 5.78, 13.14], [-4.0, 8.69, 13.19], [-2.02, 7.23, 14.65], [-6.09, 4.32, 14.62], [-4.03, 8.6, 16.13], [-3.63, 5.68, 16.33], [-1.92, 10.07, 17.57], [-2.01, 7.27, 17.85], [0.0, 0.01, 7.46], [0.0, 2.89, 7.51], [-6.12, 7.2, 8.77], [2.04, 4.35, 8.77], [-0.0, 2.89, 10.29], [0.0, 0.0, 10.23], [2.04, 4.33, 11.71], [-6.12, 7.22, 11.71], [-4.1, 11.54, 13.14], [-0.05, 2.92, 13.15], [-6.12, 7.46, 14.35], [2.07, 4.37, 14.7], [-0.03, 2.86, 15.99], [4.04, 5.67, 16.24], [2.08, 4.09, 17.7], [-5.38, 7.03, 18.33], [0.0, 5.78, 7.46], [-4.08, 2.89, 7.51], [2.04, 7.2, 8.77], [-2.04, 4.35, 8.77], [-4.08, 2.89, 10.29], [0.0, 5.78, 10.23], [-2.04, 4.33, 11.71], [2.04, 7.22, 11.71], [0.01, 5.79, 13.1], [-4.08, 2.89, 13.19], [2.07, 7.19, 14.62], [-2.04, 4.32, 14.58], [-4.01, 2.82, 16.08], [-0.02, 5.79, 15.93], [-0.52, 4.92, 18.32], [1.99, 6.79, 17.51], [-2.25, 7.18, 31.04], [-0.47, 5.36, 30.46], [-2.03, 9.64, 29.95], [-0.27, 7.75, 29.9], [-4.64, 5.82, 29.56], [-3.03, 3.85, 28.94], [-2.5, 6.75, 28.47], [-0.91, 4.78, 28.07], [-1.16, 8.71, 27.8], [0.52, 6.7, 27.42], [-5.04, 5.28, 26.94], [-3.33, 3.24, 26.49], [-3.62, 7.18, 26.21], [-2.03, 5.22, 25.79], [-1.51, 8.18, 25.33], [0.08, 6.22, 24.91], [-4.28, 4.37, 24.63], [-2.57, 2.33, 24.21], [-4.04, 6.69, 23.72], [-2.33, 4.66, 23.29], [-2.62, 8.61, 23.01], [-1.01, 6.66, 22.62], [-4.59, 3.83, 22.11], [1.11, 7.64, 21.72], [-3.24, 5.82, 21.43], [-1.53, 3.76, 20.99], [-3.04, 8.14, 20.49], [-1.35, 6.18, 20.11], [-5.7, 4.39, 19.85], [-0.03, 8.17, 19.49], [-3.48, 5.24, 18.97], [-2.0, 3.2, 18.36], [1.83, 4.29, 31.04], [-4.56, 8.24, 30.46], [2.05, 6.75, 29.95], [-4.35, 10.64, 29.9], [-0.56, 2.93, 29.56], [-7.11, 6.73, 28.94], [1.58, 3.86, 28.47], [-4.99, 7.67, 28.07], [2.92, 5.83, 27.8], [-3.56, 9.58, 27.42], [-0.96, 2.39, 26.94], [-7.41, 6.12, 26.49], [0.46, 4.29, 26.21], [-6.11, 8.11, 25.79], [2.57, 5.29, 25.33], [-4.0, 9.11, 24.91], [-0.2, 1.48, 24.63], [-6.66, 5.22, 24.21], [0.03, 3.81, 23.72], [-6.41, 7.56, 23.34], [1.48, 5.72, 23.04], [-5.09, 9.54, 22.57], [-0.49, 0.95, 22.11], [-3.0, 10.54, 21.67], [0.88, 2.94, 21.46], [-5.62, 6.69, 21.1], [1.05, 5.23, 20.56], [-5.39, 8.99, 19.91], [-1.66, 1.35, 19.83], [-4.06, 11.03, 19.29], [0.47, 2.38, 19.11], [-5.93, 6.18, 16.19]], "largest_force_eV_per_A": 0.045}, "notes_on_the_results": {"warnings": ["The joined cell has rearranged, moving an atom of Pd in YPd₃ by 1.8 Å and an atom of Si in TiSi by 2.3 Å, and another search could end elsewhere.", "The crystals have begun to react or mix, and the values include that. These atoms have lost at least half of their shortest bonds to their own crystal, and are bonded to the other: 1 Si of TiSi (from Ti to Pd)."]}, "run_times": ["structure search with the learned potential PET-MAD and D3 (112 atoms): 665 s on 16 vCPUs (AMD EPYC).", "r²SCAN+rVV10 relaxation of a slab in our DFT code, 7 runs (48 to 112 atoms): 38 to 974 s each on 16 vCPUs (Intel Xeon).", "r²SCAN+rVV10 single point of a slab in our DFT code, 7 runs (48 to 112 atoms): 107 to 609 s each on 16 vCPUs (Intel Xeon)."]}